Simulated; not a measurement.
{"series": "A molecule breaks one of a surface atom's bonds (the proton's relay: none; the surface: amorphous SiO₂ with 4.1 OH per nm²; the site: 3; the bond: to *O (a back bond); the atom's end groups: F₃; the atom's bonds to the solid: 1; the earlier steps: 2 × HF)", "what_changes": "the etchant", "about": "These values are gathered from the members' own records, and the series may have further members that aren't given here. A pair of members is compared in the methods that have both. The methods disagree on it if two put it in opposite orders, each by more than any stated margin, and it's otherwise too close to tell if one is within that margin. Signs are counted likewise. A percentage is null where the mean size is within the margin. Agreement between methods doesn't show that they're right.", "quantities": [{"quantity": "the barrier from the lowest earlier minimum on the surface to the saddle, in eV", "methods_and_checks": ["Plane-wave PAW DFT on slabs in the DFT code, with no zero-point terms. A learned potential proposed the structures, r²SCAN+rVV10 converged them, and any other method is a single point on those. Where 17 saddles from the same search were set against experiments, mostly for small molecules on silicon and metals, r²SCAN+rVV10's energy from the gas was off by 0.38 eV on average (70% of their mean size), and too low in 16. Against seven measured activation energies of eliminations from silanes, halodisilanes and germanes in the gas, r²SCAN+rVV10 with zero-point terms was off by 0.18 eV on average (8%), and missed our mark on the changes between like reactions (0.28 eV off, or about 100% of their mean size). On those molecules ωB97M-V (7%) and CCSD(T) (5%) met our marks. The highest step of one atom's removal didn't predict the measured activation energies of eight whole etches of Si and SiO₂, and missed our mark. Three of those, all by halogens or their atoms, had a stage for which no path to a stable product was found, and the other five were off by 0.8 eV on average (about 80%). RPBE has no dispersion term, so can put a state that dispersion binds, as it does a large adsorbed molecule, far too high. The methods' agreement is therefore also counted without it. A value “on a cluster” is a hybrid's on the slab, corrected to the named method on a cluster that is cut from it, and so isn't independent of that hybrid's."], "members": [{"member": "HCl", "note": "Its own record lists a doubt.", "r²SCAN+rVV10": 1.45, "CCSD(T) on a cluster": 1.62, "HSE06-D3(BJ)": 1.55, "rev-vdW-DF2": 1.5, "RPBE": 1.58, "ωB97M-V": 1.48}, {"member": "HF", "note": "Its own record lists a doubt.", "r²SCAN+rVV10": 1.38, "CCSD(T) on a cluster": 1.55, "HSE06-D3(BJ)": 1.49, "rev-vdW-DF2": 1.41, "RPBE": 1.54, "ωB97M-V": 1.43}, {"member": "H₂O", "note": "Its own record lists a doubt.", "r²SCAN+rVV10": 1.44, "CCSD(T) on a cluster": 1.68, "HSE06-D3(BJ)": 1.54, "rev-vdW-DF2": 1.44, "RPBE": 1.7, "ωB97M-V": 1.55}], "agreement": {"margin": 0.03, "all methods but CCSD(T) on a cluster and RPBE": {"on_each_member's_sign": {"agree": 3, "disagree": 0}, "on_each_pair's_order": {"agree": 1, "disagree": 1, "too_close_to_tell": 1}}, "all methods": {"on_each_member's_sign": {"agree": 3, "disagree": 0}, "on_each_pair's_order": {"agree": 1, "disagree": 1, "too_close_to_tell": 1}}, "HSE06-D3(BJ) against r²SCAN+rVV10": {"on_each_member's_sign": {"agree": 3, "disagree": 0}, "on_each_pair's_order": {"agree": 2, "disagree": 0, "too_close_to_tell": 1}, "mean_difference": 0.103, "mean_absolute_difference_as_percent_of_the_mean_size": 7.3, "mean_absolute_difference_in_changes_between_members_as_percent_of_their_mean_size": 14.3}, "rev-vdW-DF2 against r²SCAN+rVV10": {"on_each_member's_sign": {"agree": 3, "disagree": 0}, "on_each_pair's_order": {"agree": 1, "disagree": 0, "too_close_to_tell": 2}, "mean_difference": 0.0267, "mean_absolute_difference_as_percent_of_the_mean_size": 1.9, "mean_absolute_difference_in_changes_between_members_as_percent_of_their_mean_size": 71.4}, "ωB97M-V against r²SCAN+rVV10": {"on_each_member's_sign": {"agree": 3, "disagree": 0}, "on_each_pair's_order": {"agree": 2, "disagree": 0, "too_close_to_tell": 1}, "mean_difference": 0.0633, "mean_absolute_difference_as_percent_of_the_mean_size": 4.4, "mean_absolute_difference_in_changes_between_members_as_percent_of_their_mean_size": 114.3}, "CCSD(T) on a cluster against r²SCAN+rVV10": {"on_each_member's_sign": {"agree": 3, "disagree": 0}, "on_each_pair's_order": {"agree": 2, "disagree": 0, "too_close_to_tell": 1}, "mean_difference": 0.193, "mean_absolute_difference_as_percent_of_the_mean_size": 13.6, "mean_absolute_difference_in_changes_between_members_as_percent_of_their_mean_size": 100.0}, "RPBE against r²SCAN+rVV10": {"on_each_member's_sign": {"agree": 3, "disagree": 0}, "on_each_pair's_order": {"agree": 2, "disagree": 0, "too_close_to_tell": 1}, "mean_difference": 0.183, "mean_absolute_difference_as_percent_of_the_mean_size": 12.9, "mean_absolute_difference_in_changes_between_members_as_percent_of_their_mean_size": 185.7}}}, {"quantity": "the largest rise on the whole way from the reactants to the products, any desorption included, in eV", "methods_and_checks": ["Plane-wave PAW DFT on slabs in the DFT code, with no zero-point terms. A learned potential proposed the structures, r²SCAN+rVV10 converged them, and any other method is a single point on those. Where 17 saddles from the same search were set against experiments, mostly for small molecules on silicon and metals, r²SCAN+rVV10's energy from the gas was off by 0.38 eV on average (70% of their mean size), and too low in 16. Against seven measured activation energies of eliminations from silanes, halodisilanes and germanes in the gas, r²SCAN+rVV10 with zero-point terms was off by 0.18 eV on average (8%), and missed our mark on the changes between like reactions (0.28 eV off, or about 100% of their mean size). On those molecules ωB97M-V (7%) and CCSD(T) (5%) met our marks. The highest step of one atom's removal didn't predict the measured activation energies of eight whole etches of Si and SiO₂, and missed our mark. Three of those, all by halogens or their atoms, had a stage for which no path to a stable product was found, and the other five were off by 0.8 eV on average (about 80%). RPBE has no dispersion term, so can put a state that dispersion binds, as it does a large adsorbed molecule, far too high. The methods' agreement is therefore also counted without it. A value “on a cluster” is a hybrid's on the slab, corrected to the named method on a cluster that is cut from it, and so isn't independent of that hybrid's."], "members": [{"member": "HCl", "note": "Its own record lists a doubt.", "r²SCAN+rVV10": 1.45, "CCSD(T) on a cluster": 1.62, "HSE06-D3(BJ)": 1.55, "rev-vdW-DF2": 1.5, "RPBE": 1.58, "ωB97M-V": 1.48}, {"member": "HF", "note": "Its own record lists a doubt.", "r²SCAN+rVV10": 1.38, "CCSD(T) on a cluster": 1.55, "HSE06-D3(BJ)": 1.49, "rev-vdW-DF2": 1.41, "RPBE": 1.54, "ωB97M-V": 1.43}, {"member": "H₂O", "note": "Its own record lists a doubt.", "r²SCAN+rVV10": 1.44, "CCSD(T) on a cluster": 1.68, "HSE06-D3(BJ)": 1.54, "rev-vdW-DF2": 1.44, "RPBE": 1.7, "ωB97M-V": 1.55}], "agreement": {"margin": 0.03, "all methods but CCSD(T) on a cluster and RPBE": {"on_each_member's_sign": {"agree": 3, "disagree": 0}, "on_each_pair's_order": {"agree": 1, "disagree": 1, "too_close_to_tell": 1}}, "all methods": {"on_each_member's_sign": {"agree": 3, "disagree": 0}, "on_each_pair's_order": {"agree": 1, "disagree": 1, "too_close_to_tell": 1}}, "HSE06-D3(BJ) against r²SCAN+rVV10": {"on_each_member's_sign": {"agree": 3, "disagree": 0}, "on_each_pair's_order": {"agree": 2, "disagree": 0, "too_close_to_tell": 1}, "mean_difference": 0.103, "mean_absolute_difference_as_percent_of_the_mean_size": 7.3, "mean_absolute_difference_in_changes_between_members_as_percent_of_their_mean_size": 14.3}, "rev-vdW-DF2 against r²SCAN+rVV10": {"on_each_member's_sign": {"agree": 3, "disagree": 0}, "on_each_pair's_order": {"agree": 1, "disagree": 0, "too_close_to_tell": 2}, "mean_difference": 0.0267, "mean_absolute_difference_as_percent_of_the_mean_size": 1.9, "mean_absolute_difference_in_changes_between_members_as_percent_of_their_mean_size": 71.4}, "ωB97M-V against r²SCAN+rVV10": {"on_each_member's_sign": {"agree": 3, "disagree": 0}, "on_each_pair's_order": {"agree": 2, "disagree": 0, "too_close_to_tell": 1}, "mean_difference": 0.0633, "mean_absolute_difference_as_percent_of_the_mean_size": 4.4, "mean_absolute_difference_in_changes_between_members_as_percent_of_their_mean_size": 114.3}, "CCSD(T) on a cluster against r²SCAN+rVV10": {"on_each_member's_sign": {"agree": 3, "disagree": 0}, "on_each_pair's_order": {"agree": 2, "disagree": 0, "too_close_to_tell": 1}, "mean_difference": 0.193, "mean_absolute_difference_as_percent_of_the_mean_size": 13.6, "mean_absolute_difference_in_changes_between_members_as_percent_of_their_mean_size": 100.0}, "RPBE against r²SCAN+rVV10": {"on_each_member's_sign": {"agree": 3, "disagree": 0}, "on_each_pair's_order": {"agree": 2, "disagree": 0, "too_close_to_tell": 1}, "mean_difference": 0.183, "mean_absolute_difference_as_percent_of_the_mean_size": 12.9, "mean_absolute_difference_in_changes_between_members_as_percent_of_their_mean_size": 185.7}}}, {"quantity": "the saddle's energy from the gas, in eV", "methods_and_checks": ["Plane-wave PAW DFT on slabs in the DFT code, with no zero-point terms. A learned potential proposed the structures, r²SCAN+rVV10 converged them, and any other method is a single point on those. Where 17 saddles from the same search were set against experiments, mostly for small molecules on silicon and metals, r²SCAN+rVV10's energy from the gas was off by 0.38 eV on average (70% of their mean size), and too low in 16. Against seven measured activation energies of eliminations from silanes, halodisilanes and germanes in the gas, r²SCAN+rVV10 with zero-point terms was off by 0.18 eV on average (8%), and missed our mark on the changes between like reactions (0.28 eV off, or about 100% of their mean size). On those molecules ωB97M-V (7%) and CCSD(T) (5%) met our marks. The highest step of one atom's removal didn't predict the measured activation energies of eight whole etches of Si and SiO₂, and missed our mark. Three of those, all by halogens or their atoms, had a stage for which no path to a stable product was found, and the other five were off by 0.8 eV on average (about 80%). RPBE has no dispersion term, so can put a state that dispersion binds, as it does a large adsorbed molecule, far too high. The methods' agreement is therefore also counted without it. A value “on a cluster” is a hybrid's on the slab, corrected to the named method on a cluster that is cut from it, and so isn't independent of that hybrid's."], "members": [{"member": "HCl", "note": "Its own record lists a doubt.", "r²SCAN+rVV10": 0.84, "CCSD(T) on a cluster": 1.13, "HSE06-D3(BJ)": 0.96, "rev-vdW-DF2": 0.94, "RPBE": 1.4, "ωB97M-V": 0.99}, {"member": "HF", "note": "Its own record lists a doubt.", "r²SCAN+rVV10": 0.56, "CCSD(T) on a cluster": 0.85, "HSE06-D3(BJ)": 0.76, "rev-vdW-DF2": 0.68, "RPBE": 1.13, "ωB97M-V": 0.72}, {"member": "H₂O", "note": "Its own record lists a doubt.", "r²SCAN+rVV10": 0.58, "CCSD(T) on a cluster": 0.89, "HSE06-D3(BJ)": 0.71, "rev-vdW-DF2": 0.63, "RPBE": 1.23, "ωB97M-V": 0.76}], "agreement": {"margin": 0.03, "all methods but CCSD(T) on a cluster and RPBE": {"on_each_member's_sign": {"agree": 3, "disagree": 0}, "on_each_pair's_order": {"agree": 2, "disagree": 1}}, "all methods": {"on_each_member's_sign": {"agree": 3, "disagree": 0}, "on_each_pair's_order": {"agree": 2, "disagree": 1}}, "HSE06-D3(BJ) against r²SCAN+rVV10": {"on_each_member's_sign": {"agree": 3, "disagree": 0}, "on_each_pair's_order": {"agree": 2, "disagree": 0, "too_close_to_tell": 1}, "mean_difference": 0.15, "mean_absolute_difference_as_percent_of_the_mean_size": 22.7, "mean_absolute_difference_in_changes_between_members_as_percent_of_their_mean_size": 28.6}, "rev-vdW-DF2 against r²SCAN+rVV10": {"on_each_member's_sign": {"agree": 3, "disagree": 0}, "on_each_pair's_order": {"agree": 2, "disagree": 0, "too_close_to_tell": 1}, "mean_difference": 0.09, "mean_absolute_difference_as_percent_of_the_mean_size": 13.6, "mean_absolute_difference_in_changes_between_members_as_percent_of_their_mean_size": 25.0}, "ωB97M-V against r²SCAN+rVV10": {"on_each_member's_sign": {"agree": 3, "disagree": 0}, "on_each_pair's_order": {"agree": 2, "disagree": 0, "too_close_to_tell": 1}, "mean_difference": 0.163, "mean_absolute_difference_as_percent_of_the_mean_size": 24.7, "mean_absolute_difference_in_changes_between_members_as_percent_of_their_mean_size": 10.7}, "CCSD(T) on a cluster against r²SCAN+rVV10": {"on_each_member's_sign": {"agree": 3, "disagree": 0}, "on_each_pair's_order": {"agree": 2, "disagree": 0, "too_close_to_tell": 1}, "mean_difference": 0.297, "mean_absolute_difference_as_percent_of_the_mean_size": 44.9, "mean_absolute_difference_in_changes_between_members_as_percent_of_their_mean_size": 7.1}, "RPBE against r²SCAN+rVV10": {"on_each_member's_sign": {"agree": 3, "disagree": 0}, "on_each_pair's_order": {"agree": 2, "disagree": 0, "too_close_to_tell": 1}, "mean_difference": 0.593, "mean_absolute_difference_as_percent_of_the_mean_size": 89.9, "mean_absolute_difference_in_changes_between_members_as_percent_of_their_mean_size": 32.1}}}, {"quantity": "the adsorption energy, in eV", "methods_and_checks": ["Plane-wave PAW DFT on slabs in the DFT code, with no zero-point terms. A learned potential proposed the structures, r²SCAN+rVV10 converged them, and any other method is a single point on those. Where 17 saddles from the same search were set against experiments, mostly for small molecules on silicon and metals, r²SCAN+rVV10's energy from the gas was off by 0.38 eV on average (70% of their mean size), and too low in 16. Against seven measured activation energies of eliminations from silanes, halodisilanes and germanes in the gas, r²SCAN+rVV10 with zero-point terms was off by 0.18 eV on average (8%), and missed our mark on the changes between like reactions (0.28 eV off, or about 100% of their mean size). On those molecules ωB97M-V (7%) and CCSD(T) (5%) met our marks. The highest step of one atom's removal didn't predict the measured activation energies of eight whole etches of Si and SiO₂, and missed our mark. Three of those, all by halogens or their atoms, had a stage for which no path to a stable product was found, and the other five were off by 0.8 eV on average (about 80%). RPBE has no dispersion term, so can put a state that dispersion binds, as it does a large adsorbed molecule, far too high. The methods' agreement is therefore also counted without it. A value “on a cluster” is a hybrid's on the slab, corrected to the named method on a cluster that is cut from it, and so isn't independent of that hybrid's."], "members": [{"member": "HCl", "note": "Its own record lists a doubt.", "CCSD(T) on a cluster": -0.48, "HSE06-D3(BJ)": -0.59, "rev-vdW-DF2": -0.57, "RPBE": -0.18, "ωB97M-V": -0.49}, {"member": "HF", "note": "Its own record lists a doubt.", "CCSD(T) on a cluster": -0.69, "HSE06-D3(BJ)": -0.73, "rev-vdW-DF2": -0.74, "RPBE": -0.42, "ωB97M-V": -0.71}, {"member": "H₂O", "note": "Its own record lists a doubt.", "CCSD(T) on a cluster": -0.79, "HSE06-D3(BJ)": -0.82, "RPBE": -0.47, "ωB97M-V": -0.8}]}, {"quantity": "the reaction energy, in eV", "methods_and_checks": ["Plane-wave PAW DFT on slabs in the DFT code, with no zero-point terms. A learned potential proposed the structures, r²SCAN+rVV10 converged them, and any other method is a single point on those. Where 17 saddles from the same search were set against experiments, mostly for small molecules on silicon and metals, r²SCAN+rVV10's energy from the gas was off by 0.38 eV on average (70% of their mean size), and too low in 16. Against seven measured activation energies of eliminations from silanes, halodisilanes and germanes in the gas, r²SCAN+rVV10 with zero-point terms was off by 0.18 eV on average (8%), and missed our mark on the changes between like reactions (0.28 eV off, or about 100% of their mean size). On those molecules ωB97M-V (7%) and CCSD(T) (5%) met our marks. The highest step of one atom's removal didn't predict the measured activation energies of eight whole etches of Si and SiO₂, and missed our mark. Three of those, all by halogens or their atoms, had a stage for which no path to a stable product was found, and the other five were off by 0.8 eV on average (about 80%). RPBE has no dispersion term, so can put a state that dispersion binds, as it does a large adsorbed molecule, far too high. The methods' agreement is therefore also counted without it. A value “on a cluster” is a hybrid's on the slab, corrected to the named method on a cluster that is cut from it, and so isn't independent of that hybrid's."], "members": [{"member": "HCl", "note": "Its own record lists a doubt. It's to the lowest product found. The path's own is +0.69 eV in r²SCAN+rVV10.", "r²SCAN+rVV10": 0.43, "CCSD(T) on a cluster": 0.5, "HSE06-D3(BJ)": 0.47, "rev-vdW-DF2": 0.4, "RPBE": 0.2, "ωB97M-V": 0.44}, {"member": "HF", "note": "Its own record lists a doubt. It's to the lowest product found. The path's own is +0.05 eV in r²SCAN+rVV10.", "r²SCAN+rVV10": -0.13, "CCSD(T) on a cluster": -0.1, "HSE06-D3(BJ)": -0.02, "rev-vdW-DF2": -0.11, "RPBE": -0.26, "ωB97M-V": -0.11}, {"member": "H₂O", "note": "Its own record lists a doubt. It's to the lowest product found. The path's own is +0.29 eV in r²SCAN+rVV10. r²SCAN+rVV10 chose that product, and in RPBE the record's other one is lower.", "r²SCAN+rVV10": 0.24, "CCSD(T) on a cluster": 0.26, "HSE06-D3(BJ)": 0.3, "rev-vdW-DF2": 0.23, "RPBE": 0.1, "ωB97M-V": 0.23}], "agreement": {"margin": 0.03, "all methods but CCSD(T) on a cluster and RPBE": {"on_each_member's_sign": {"agree": 2, "disagree": 0, "too_close_to_tell": 1}, "on_each_pair's_order": {"agree": 3, "disagree": 0}}, "all methods": {"on_each_member's_sign": {"agree": 2, "disagree": 0, "too_close_to_tell": 1}, "on_each_pair's_order": {"agree": 3, "disagree": 0}}, "HSE06-D3(BJ) against r²SCAN+rVV10": {"on_each_member's_sign": {"agree": 2, "disagree": 0, "too_close_to_tell": 1}, "on_each_pair's_order": {"agree": 3, "disagree": 0}, "mean_difference": 0.07, "mean_absolute_difference_as_percent_of_the_mean_size": 26.2, "mean_absolute_difference_in_changes_between_members_as_percent_of_their_mean_size": 12.5}, "rev-vdW-DF2 against r²SCAN+rVV10": {"on_each_member's_sign": {"agree": 3, "disagree": 0}, "on_each_pair's_order": {"agree": 3, "disagree": 0}, "mean_difference": -0.00667, "mean_absolute_difference_as_percent_of_the_mean_size": 7.5, "mean_absolute_difference_in_changes_between_members_as_percent_of_their_mean_size": 8.9}, "ωB97M-V against r²SCAN+rVV10": {"on_each_member's_sign": {"agree": 3, "disagree": 0}, "on_each_pair's_order": {"agree": 3, "disagree": 0}, "mean_difference": 0.00667, "mean_absolute_difference_as_percent_of_the_mean_size": 5.0, "mean_absolute_difference_in_changes_between_members_as_percent_of_their_mean_size": 5.4}, "CCSD(T) on a cluster against r²SCAN+rVV10": {"on_each_member's_sign": {"agree": 3, "disagree": 0}, "on_each_pair's_order": {"agree": 3, "disagree": 0}, "mean_difference": 0.04, "mean_absolute_difference_as_percent_of_the_mean_size": 15.0, "mean_absolute_difference_in_changes_between_members_as_percent_of_their_mean_size": 8.9}, "RPBE against r²SCAN+rVV10": {"on_each_member's_sign": {"agree": 3, "disagree": 0}, "on_each_pair's_order": {"agree": 3, "disagree": 0}, "mean_difference": -0.167, "mean_absolute_difference_as_percent_of_the_mean_size": 62.5, "mean_absolute_difference_in_changes_between_members_as_percent_of_their_mean_size": 17.9}}}]}